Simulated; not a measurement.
{"series": "Films of ScGe2 (space group Cmcm) with diffuse faces", "what_changes": "the face and the current's direction", "about": "These values are gathered from the members' own records, and the series may have further members that aren't given here. A pair of members is compared in the methods that have both. The methods disagree on it if two put it in opposite orders, each by more than any stated margin, and it's otherwise too close to tell if one is within that margin. Signs are counted likewise. A percentage is null where the mean size is within the margin. Agreement between methods doesn't show that they're right.", "quantities": [{"quantity": "the resistivity at 10 nm and 295 K, in µΩ cm", "methods_and_checks": ["Plane-wave PAW DFT, on perfect crystals, each at its functional's own 0 K lattice. Each film or square line is a flawless single crystal at 295 K, with the bulk's bands, and with walls that are assumed to scatter every electron diffusely. Grain boundaries, liners, surface states and confinement are left out, so the narrowest widths only show that model's limit. It's solved in the relaxation-time approximation, in which each state takes the transport time of the nearest patch of the Fermi surface in the bulk's full Boltzmann solution for scattering by phonons. A mean is over 192 evenly spread orientations, as for long grains in series. This model passed its lab check on elemental metals' films. With diffuse faces the main method differed from 16 measured rises in resistivity of thin single-crystal films, of 6 elemental metals and nearly all from one laboratory, by 39% on average (12 too low), where our limit for passing is 50%, and gave about half of the one magnet's. It differed from 12 less certain values by a factor of 1.5 on average. An earlier study of this model missed a stricter limit on more films. Lines are unchecked. No compound has a firm check. The indices count a conventional cell whose a, b and c are 3.87, 15.07 and 3.79 Å."], "members": [{"member": "(001), with the current along [100]", "r²SCAN": 29.0, "PBEsol": 27.2, "RPBE": 31.2}, {"member": "(001), with the current at right angles to [100]", "r²SCAN": 41.8, "PBEsol": 30.7, "RPBE": 38.2}, {"member": "(100), with the current along [001]", "r²SCAN": 18.4, "PBEsol": 16.5, "RPBE": 19.1}, {"member": "(100), with the current at right angles to [001]", "r²SCAN": 41.1, "PBEsol": 31.1, "RPBE": 37.6}, {"member": "(010), with the current along [001]", "r²SCAN": 16.5, "PBEsol": 14.9, "RPBE": 17.4}, {"member": "(010), with the current at right angles to [001]", "r²SCAN": 23.3, "PBEsol": 22.3, "RPBE": 25.8}, {"member": "(110), with the current along [001]", "r²SCAN": 18.5, "PBEsol": 16.5, "RPBE": 19.1}, {"member": "(110), with the current at right angles to [001]", "r²SCAN": 40.0, "PBEsol": 30.3, "RPBE": 36.8}, {"member": "(101), with the current along [10-1]", "r²SCAN": 20.8, "PBEsol": 19.1, "RPBE": 22.4}, {"member": "(101), with the current at right angles to [10-1]", "r²SCAN": 42.3, "PBEsol": 31.3, "RPBE": 38.4}, {"member": "(011), with the current along [100]", "r²SCAN": 28.9, "PBEsol": 27.2, "RPBE": 31.1}, {"member": "(011), with the current at right angles to [100]", "r²SCAN": 41.3, "PBEsol": 31.0, "RPBE": 37.9}, {"member": "(111), with the current along [10-1]", "r²SCAN": 20.8, "PBEsol": 19.1, "RPBE": 22.4}, {"member": "(111), with the current at right angles to [10-1]", "r²SCAN": 41.4, "PBEsol": 30.9, "RPBE": 37.8}], "agreement": {"margin": 0.3, "all methods": {"on_each_member's_sign": {"agree": 14, "disagree": 0}, "on_each_pair's_order": {"agree": 79, "disagree": 1, "too_close_to_tell": 11}}, "PBEsol against r²SCAN": {"on_each_member's_sign": {"agree": 14, "disagree": 0}, "on_each_pair's_order": {"agree": 80, "disagree": 1, "too_close_to_tell": 10}, "mean_difference": -5.43, "mean_absolute_difference_as_percent_of_the_mean_size": 17.9, "mean_absolute_difference_in_changes_between_members_as_percent_of_their_mean_size": 40.2}, "RPBE against r²SCAN": {"on_each_member's_sign": {"agree": 14, "disagree": 0}, "on_each_pair's_order": {"agree": 83, "disagree": 0, "too_close_to_tell": 8}, "mean_difference": -0.636, "mean_absolute_difference_as_percent_of_the_mean_size": 7.9, "mean_absolute_difference_in_changes_between_members_as_percent_of_their_mean_size": 24.9}}}]}